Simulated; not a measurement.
{"formula": "CeRhIn5", "space_group": "P4/mmm", "property": "the elastic constants, and the bulk, shear and Young's moduli", "method": {"name": "small strains, starting from the crystal as relaxed in PBE+D3", "program": "our DFT code", "run_in": "PBE+D3", "as_run": ["Our DFT code strained the relaxed crystal, in PBE+D3."], "in_general": "The cell is strained slightly along each independent direction, its atoms are relaxed, and the elastic constants are read from the stresses, in the ground state's own method and magnetic order. The moduli are Hill's means for a dense polycrystal at 0 K. They say how a perfect crystal gives at first, and nothing of when it yields or breaks. Our DFT code, VASP or ABINIT gives the forces and stresses, and our own scripts fit the constants to them. Outside our DFT code they also relax the atoms, and they correct VASP's stress for its cutoff."}, "notes": ["Our DFT code strained the relaxed crystal, in PBE+D3."], "caution": "Some of these results are doubtful; see the notes after them.", "structure": {"cell": {"a": 4.647, "c": 7.472}, "sites": [["Ce", "1a", 0, 0, 0], ["Rh", "1b", 0, 0, 0.5], ["In", "1c", 0.5, 0.5, 0], ["In", "4i", 0, 0.5, 0.3017]], "relaxed_in": "PBE+D3", "starting_structure": "a calculated one from the Materials Project"}, "values": {"bulk_modulus_in_GPa": null, "shear_modulus_in_GPa": null, "Young's_modulus_in_GPa": null}, "notes_on_the_results": {"notes": ["Stiffness: no reliable result. A strained cell lies 3.7 meV per atom higher than it would if its stress were linear in the strain, so the stresses give no reliable elastic constants. That can happen where a strain lets an open shell's orbitals or spins settle into another state, or where the crystal is near an instability.", "A linear fit to the stresses all the same gives, in GPa, C₁₁ = 146, C₁₂ = 42.4, C₁₃ = 54.0, C₃₃ = 134, C₄₄ = 47.5, C₆₆ = 41.4 (atoms relaxed under strains of about 2%, x along a and y in the plane of a and b). Hill's mean of those gives a bulk modulus of 80.8 GPa and a shear modulus of 45.5 GPa. These numbers may be far off, and don't count as results."]}, "run_times": {"this_calculation": ["Our DFT code, PBE+D3 relaxation in a fixed cell for the elastic constants, 6 runs (7 atoms, 2,025 k-points, spin-polarised): from 54 s (3 steps) to 3.9 min (4 steps) on 16 vCPUs, summing to 14 min."]}}